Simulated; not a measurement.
{"material": "amorphous SiO₂/largely crystalline HfO₂ with an oxide layer of Ta, at 3.6×10¹⁴ cations/cm²", "family": "thinner and thicker dipole layers between amorphous silica and largely crystalline hafnia", "design": {"dopant": "Ta", "codopant": null, "share": 50, "cations": 4}, "added_cations_1e14_per_cm2": {"Ta": 3.63}, "method": "Learned potentials made this structure. NEP89 quenched the two films, and PET-MAD relaxed them, and then, with every mass set to 25 u, melted the middle of the stack at 5000 K, held it at 3200 K for 4.5 ps, cooled it to 1400 K in 9 ps and then to 100 K, and relaxed it. r²SCAN at 500 eV (PAW, Γ point, dipole correction) then relaxed it for up to 12 steps, towards 0.12 eV/Å. Atoms tagged 0 stayed where the potentials put them, and those tagged 2 moved as one body. The undoped stacks' and crystalline oxides' values were calculated beforehand in the DFT code, with the same PAW files. A threshold shift is the vacuum step of a blank, which is the same stack with a layer of HfO₂, less this stack's. The blank's layer has as many cations as this one. What HSE06 adds to the blank is taken from a blank with eight. No cell was tested for whether bonds still join the silica to the hafnia.", "check_against_measurements": "At this dose the method failed its check. With La, Al and Y, mean shifts from the blank were 0.165 V off, where predicting no shift gives 0.166, though the three came out in the measured order. From the stack with no layer, which wasn't the check's zero, they were 0.05 V off. The measured values were interpolated or scaled from other doses, and the other elements and quantities are unchecked at this one. Measured with Ta alone, in other stacks: about +0.1 V from a cap of unknown dose (Sato et al., VLSI Symposium 2008).", "limits": "There is no silicon channel, gate metal or fixed charge, and the layer was put at the interface by hand. The potentials have no explicit long-range electrostatics. PET-MAD's energies favour large dipoles more than r²SCAN's do, so it probably exaggerates differences between layers. The slab's free faces can set its gap. The melt's height is fixed by an assumed volume for each oxide, which the added thickness mostly repeats.", "note": "This is one small glass. Its step scatters from glass to glass by 0.6 to 1.2 V, depending on the layer, so only the mean of many is a prediction. A state's shares are as the DFT code divides it among the atoms, and another division would give other shares.", "zero_of_the_shifts": "The blank only adds HfO₂ to HfO₂, which should shift nothing, yet its vacuum step lies 0.21 ± 0.05 V from that of the stack with no layer, for an unknown cause. So the zero of these shifts is unsure by about that much, and those from the blank were mostly more negative than the measured ones.", "threshold_shift_of_all_cells_V": {"mean": -0.264, "standard_error": 0.068, "cells": 128, "mean_from_the_stack_with_no_layer": -0.051}, "r2SCAN": {"vacuum_step_hafnia_less_silica_eV": -1.603, "slab_gap_eV": 4.029, "highest_filled_state_shares": {"O": 0.95, "Si": 0.0, "Hf": 0.05, "Ta": 0.0}, "lowest_empty_state_shares": {"O": 0.37, "Si": 0.0, "Hf": 0.34, "Ta": 0.29}, "threshold_shift_V": 0.604, "largest_force_left_eV_per_angstrom": 0.08, "dopants": {"Ta": {"effective_coordination_number": 4.99, "oxygen_bond_angstrom": 1.939, "share_of_its_oxygens_on_Si": 0.24, "share_of_its_oxygens_on_Hf": 0.76}}, "Si_O_Si_bridges": 44, "oxygens_on_one_Si": 8, "O_O_bonds": 0}, "structure_from_the_learned_potentials": {"cell_angstrom": [10.5, 10.5, 28.0], "elements": "O O Si O O O O Si Si O O Si O O O Si O O Si Si Si O O Si O O O Si O O Si Si O O O O O Si Si O O O Si Si O O Si O O Si O O O O O O O O O Si O Si Si O O O O Si Si O O Si O Hf O Hf O Hf Hf O O Hf Hf O O O O Hf O O O O O O O Hf O Hf O Hf O Hf O O Hf O O Hf O O O Hf O Hf O O O O O Hf O O O Hf O O O O Hf Hf O Hf Hf Hf O O O Hf O O O O O Hf O O O O O Ta O Ta O Ta O O O Ta", "tags": "01110100010100111001001000001100110001001010111011101010000110101111011111221112112122221122211211111212211122222222111112111212122112122221122211111111111111", "positions_angstrom": [[2.293, 9.936, 7.138], [7.753, 0.659, 10.09], [5.992, 6.986, 11.68], [2.9, 5.252, 10.881], [10.026, 10.475, 7.343], [9.351, 6.018, 11.783], [7.614, 9.796, 6.034], [3.198, 8.731, 6.544], [0.568, 2.601, 8.611], [4.01, 1.32, 12.554], [9.346, 1.275, 5.246], [4.043, 10.4, 11.779], [1.461, 1.271, 8.619], [9.196, 4.045, 5.378], [5.036, 3.626, 12.469], [6.858, 6.748, 9.521], [7.029, 7.551, 12.775], [6.15, 9.936, 8.19], [1.002, 10.329, 8.038], [6.656, 3.382, 12.561], [3.392, 6.002, 7.42], [3.493, 7.612, 7.697], [7.368, 4.724, 13.123], [0.441, 7.893, 5.743], [5.853, 1.203, 6.228], [0.282, 7.858, 7.385], [1.754, 5.787, 7.486], [6.083, 5.442, 6.685], [8.418, 7.28, 9.648], [5.117, 0.137, 10.546], [0.398, 6.431, 8.196], [9.341, 2.633, 6.167], [6.593, 5.71, 10.781], [3.654, 2.89, 10.388], [2.081, 8.043, 5.472], [0.166, 2.857, 7.069], [4.703, 9.292, 6.062], [2.983, 4.18, 9.674], [6.062, 10.117, 6.574], [10.09, 9.16, 5.162], [0.968, 2.662, 15.179], [6.029, 2.026, 8.689], [3.017, 6.364, 12.049], [9.2, 10.286, 5.938], [1.055, 9.324, 9.328], [1.477, 3.783, 9.219], [1.443, 8.925, 10.85], [9.614, 5.577, 7.6], [10.382, 8.481, 11.358], [3.682, 2.79, 12.018], [9.666, 2.486, 9.482], [6.267, 6.156, 8.129], [4.579, 6.674, 12.341], [4.55, 5.86, 6.219], [2.526, 10.097, 11.231], [10.116, 6.56, 5.232], [7.469, 5.895, 5.912], [5.995, 3.833, 6.689], [8.076, 2.392, 7.147], [6.241, 0.542, 9.429], [4.427, 9.418, 13.012], [9.087, 5.544, 6.023], [8.65, 1.933, 10.651], [3.85, 4.76, 8.39], [2.277, 7.644, 11.413], [2.507, 5.843, 13.506], [5.947, 7.908, 10.288], [9.684, 7.145, 10.696], [6.465, 2.39, 7.171], [7.46, 2.929, 11.217], [0.385, 6.519, 9.769], [8.92, 5.191, 13.098], [6.418, 4.675, 19.084], [8.278, 0.453, 18.588], [4.59, 0.561, 20.828], [8.082, 1.823, 22.407], [6.255, 7.198, 18.696], [1.335, 5.962, 18.775], [0.38, 10.235, 15.12], [6.328, 2.974, 22.836], [4.157, 1.8, 17.598], [4.197, 9.467, 15.008], [9.828, 4.409, 21.305], [9.856, 9.909, 19.222], [4.589, 5.811, 20.823], [9.835, 0.532, 22.781], [1.079, 0.566, 20.824], [4.584, 7.07, 22.404], [0.129, 0.345, 16.952], [6.008, 8.233, 15.379], [9.838, 8.224, 22.834], [8.085, 8.539, 21.021], [4.587, 8.538, 21.016], [2.58, 0.217, 15.514], [1.412, 2.47, 17.658], [4.583, 1.823, 22.407], [3.15, 7.781, 15.208], [4.52, 5.86, 18.695], [7.87, 7.002, 16.617], [2.778, 2.252, 16.184], [5.63, 0.483, 15.366], [1.08, 1.824, 22.406], [7.948, 9.947, 14.158], [1.079, 3.29, 21.015], [1.081, 7.074, 22.401], [0.937, 0.475, 13.384], [9.92, 3.97, 13.36], [9.903, 2.601, 16.667], [6.339, 0.533, 22.779], [4.582, 3.285, 21.012], [2.831, 5.781, 22.766], [9.835, 9.661, 21.308], [8.078, 5.816, 20.824], [2.83, 4.404, 21.302], [8.079, 3.29, 21.017], [1.074, 5.814, 20.821], [9.474, 1.405, 14.874], [10.025, 6.891, 18.156], [3.368, 3.952, 15.403], [7.818, 8.014, 14.491], [4.707, 9.282, 17.239], [2.832, 8.221, 22.832], [2.645, 10.2, 19.128], [4.469, 0.236, 18.632], [9.826, 4.661, 19.286], [6.333, 5.781, 22.78], [10.04, 8.4, 15.268], [6.332, 8.223, 22.838], [9.901, 6.515, 16.201], [6.338, 9.656, 21.31], [8.09, 0.566, 20.826], [0.884, 0.797, 18.764], [8.205, 5.561, 18.615], [6.331, 4.408, 21.307], [7.869, 9.643, 17.046], [9.83, 2.975, 22.834], [2.832, 0.532, 22.775], [8.084, 7.071, 22.408], [2.831, 2.973, 22.832], [4.399, 5.942, 16.711], [6.399, 10.053, 19.097], [1.084, 8.541, 21.01], [9.829, 5.782, 22.776], [2.835, 9.657, 21.307], [9.628, 1.974, 18.692], [9.69, 1.712, 11.884], [1.388, 5.847, 16.495], [2.118, 2.996, 12.567], [2.871, 4.599, 19.141], [6.464, 8.43, 17.291], [9.03, 6.265, 14.315], [7.374, 1.008, 15.042], [6.965, 2.269, 13.733], [0.451, 2.299, 13.253], [2.884, 7.111, 18.803], [7.909, 1.729, 16.828], [9.22, 4.552, 16.769], [2.99, 5.87, 15.418]]}, "structure_after_r2SCAN": {"cell_angstrom": [10.5, 10.5, 28.0], "elements": "O O Si O O O O Si Si O O Si O O O Si O O Si Si Si O O Si O O O Si O O Si Si O O O O O Si Si O O O Si Si O O Si O O Si O O O O O O O O O Si O Si Si O O O O Si Si O O Si O Hf O Hf O Hf Hf O O Hf Hf O O O O Hf O O O O O O O Hf O Hf O Hf O Hf O O Hf O O Hf O O O Hf O Hf O O O O O Hf O O O Hf O O O O Hf Hf O Hf Hf Hf O O O Hf O O O O O Hf O O O O O Ta O Ta O Ta O O O Ta", "tags": "01110100010100111001001000001100110001001010111011101010000110101111011111221112112122221122211211111212211122222222111112111212122112122221122211111111111111", "positions_angstrom": [[2.293, 9.936, 7.138], [7.746, 0.675, 10.087], [5.983, 7.048, 11.633], [2.919, 5.288, 10.818], [10.026, 10.475, 7.343], [9.295, 6.066, 11.693], [7.614, 9.796, 6.034], [3.198, 8.731, 6.544], [0.568, 2.601, 8.611], [3.999, 1.352, 12.519], [9.346, 1.275, 5.246], [4.037, 10.439, 11.725], [1.461, 1.271, 8.619], [9.196, 4.045, 5.378], [5.048, 3.66, 12.392], [6.86, 6.794, 9.492], [7.028, 7.634, 12.705], [6.15, 9.936, 8.19], [1.002, 10.329, 8.038], [6.668, 3.452, 12.455], [3.392, 6.002, 7.42], [3.493, 7.612, 7.697], [7.355, 4.78, 13.079], [0.441, 7.893, 5.743], [5.853, 1.203, 6.228], [0.282, 7.858, 7.385], [1.754, 5.787, 7.486], [6.083, 5.442, 6.685], [8.408, 7.367, 9.594], [5.109, 0.174, 10.51], [0.398, 6.431, 8.196], [9.341, 2.633, 6.167], [6.608, 5.768, 10.76], [3.667, 2.89, 10.334], [2.081, 8.043, 5.472], [0.166, 2.857, 7.069], [4.703, 9.292, 6.062], [2.976, 4.18, 9.65], [6.062, 10.117, 6.574], [10.09, 9.16, 5.162], [1.066, 2.78, 15.025], [6.029, 2.026, 8.689], [3.023, 6.404, 11.972], [9.2, 10.286, 5.938], [1.036, 9.325, 9.315], [1.463, 3.788, 9.228], [1.438, 8.961, 10.831], [9.614, 5.577, 7.6], [10.383, 8.518, 11.35], [3.692, 2.82, 11.96], [9.648, 2.506, 9.431], [6.267, 6.156, 8.129], [4.581, 6.702, 12.306], [4.55, 5.86, 6.219], [2.521, 10.134, 11.192], [10.116, 6.56, 5.232], [7.469, 5.895, 5.912], [5.995, 3.833, 6.689], [8.076, 2.392, 7.147], [6.244, 0.55, 9.412], [4.469, 9.444, 12.92], [9.087, 5.544, 6.023], [8.63, 1.974, 10.59], [3.85, 4.76, 8.39], [2.288, 7.682, 11.347], [2.464, 5.911, 13.415], [5.921, 7.947, 10.233], [9.668, 7.209, 10.644], [6.465, 2.39, 7.171], [7.469, 3.024, 11.105], [0.38, 6.55, 9.762], [8.902, 5.259, 13.021], [6.528, 4.848, 18.882], [8.403, 0.644, 18.372], [4.693, 0.776, 20.619], [8.185, 2.038, 22.198], [6.352, 7.374, 18.56], [1.44, 6.139, 18.573], [0.487, 10.327, 14.968], [6.431, 3.189, 22.626], [4.268, 1.944, 17.382], [4.276, 9.542, 14.906], [9.931, 4.623, 21.095], [9.954, 10.088, 19.018], [4.692, 6.025, 20.613], [9.938, 0.747, 22.572], [1.181, 0.781, 20.614], [4.687, 7.285, 22.195], [0.172, 0.512, 16.764], [6.094, 8.341, 15.281], [9.94, 8.438, 22.625], [8.188, 8.754, 20.811], [4.69, 8.752, 20.806], [2.652, 0.294, 15.389], [1.544, 2.605, 17.466], [4.686, 2.038, 22.198], [3.234, 7.862, 15.074], [4.618, 6.019, 18.488], [7.994, 7.163, 16.53], [2.882, 2.356, 15.973], [5.731, 0.566, 15.223], [1.182, 2.038, 22.196], [8.075, 10.038, 14.002], [1.182, 3.505, 20.805], [1.184, 7.288, 22.191], [1.016, 0.561, 13.235], [9.925, 4.054, 13.257], [10.011, 2.765, 16.486], [6.441, 0.747, 22.569], [4.684, 3.499, 20.803], [2.934, 5.996, 22.557], [9.938, 9.875, 21.098], [8.18, 6.031, 20.614], [2.933, 4.618, 21.092], [8.182, 3.504, 20.807], [1.176, 6.029, 20.611], [9.583, 1.536, 14.676], [10.182, 7.087, 17.938], [3.497, 4.048, 15.212], [7.885, 8.121, 14.375], [4.781, 9.408, 17.101], [2.935, 8.436, 22.623], [2.75, 10.379, 18.926], [4.572, 0.41, 18.439], [9.922, 4.885, 19.079], [6.435, 5.996, 22.571], [10.167, 8.489, 15.085], [6.435, 8.437, 22.628], [10.047, 6.639, 16.015], [6.44, 9.871, 21.1], [8.193, 0.78, 20.616], [0.993, 0.958, 18.556], [8.286, 5.769, 18.399], [6.433, 4.622, 21.097], [7.97, 9.827, 16.822], [9.932, 3.189, 22.625], [2.935, 0.746, 22.565], [8.186, 7.285, 22.199], [2.934, 3.187, 22.623], [4.554, 6.038, 16.514], [6.516, 10.211, 18.878], [1.187, 8.755, 20.801], [9.931, 5.997, 22.567], [2.938, 9.871, 21.098], [9.751, 2.16, 18.503], [9.669, 1.754, 11.816], [1.501, 5.925, 16.336], [2.14, 3.074, 12.478], [2.983, 4.776, 18.938], [6.569, 8.612, 17.177], [9.039, 6.356, 14.211], [7.474, 1.083, 14.895], [7.022, 2.308, 13.577], [0.444, 2.372, 13.139], [2.996, 7.281, 18.573], [8.026, 1.897, 16.633], [9.329, 4.706, 16.578], [3.098, 5.95, 15.269]]}, "run_times": ["melt and quench of 2 cells with the learned potential PET-MAD, 64 runs (158 atoms): 1,997 to 5,531 s each on 4 vCPUs (AMD EPYC, Intel Xeon).", "r²SCAN relaxation, 128 runs (158 atoms): 118 to 1,079 s each on 16 vCPUs (AMD EPYC, Intel Xeon).", "HSE06 single point, 4 runs (158 atoms): 459 to 984 s each on 16 vCPUs (AMD EPYC, Intel Xeon)."]}